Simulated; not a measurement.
{"formula": "Sc3SBr4Cl3", "space_group": "P3m1", "property": "effective masses", "method": {"name": "r²SCAN+rVV10 without spin–orbit coupling or phonons, as the bare bands' conductivity masses, averaged over each edge's carriers at 300 K", "program": "The DFT code and BoltzTraP2 26.3.1", "known_error": "We have no test on bands as narrow as its holes', whose masses depend strongly on the functional, and whose real carriers often hop as small polarons, while in our tests the electrons' masses of 12 semiconductors were 8% off HSE06's."}, "notes": ["A carrier's mass is the harmonic mean over directions.", "The distance to the next band is the least at one k-point, among the states within 0.1 eV of the edge.", "Spin–orbit coupling splits a degenerate valence top, and can make the holes' density-of-states mass lighter.", "Values are capped at 50 mₑ. A heavier mass is only rough, and the interpolation's noise can make it far too light.", "The remaining notes are on the crystal's structure and ground state.", "The gap of a halide in r²SCAN+rVV10 is typically 25 to 35% too narrow, by our tests."], "values": {"electron_mass_mₑ": 2.1, "electron_masses_by_direction_mₑ": {"in the ab plane": 1.4, "along c": "over 50"}, "electron_density_of_states_mass_mₑ": 6.0, "effective_density_of_conduction_states_at_300_K_per_cm3": 3.7e+20, "conduction_bottom_at": "Γ", "distance_to_the_next_conduction_band_eV": 0.0, "hole_mass_mₑ": 3.3, "hole_masses_by_direction_mₑ": {"in the ab plane": 2.6, "along c": 6.5}, "hole_density_of_states_mass_mₑ": 5.5, "effective_density_of_valence_states_at_300_K_per_cm3": 3.2e+20, "valence_top_at": "Γ", "distance_to_the_next_valence_band_eV": 0.0}, "structure": {"cell": {"a": 7.505, "c": 6.061}, "sites": [["Sc", "3d", 0.1575, 0.8425, 0], ["S", "1a", 0, 0, 0.2291], ["Br", "1b", "1/3", "2/3", 0.739], ["Br", "3d", 0.4993, 0.5007, 0.2375], ["Cl", "3d", 0.8423, 0.1577, 0.7631]], "relaxed_in": "r²SCAN+rVV10", "starting_structure": "a calculated one from the Open Quantum Materials Database"}, "ground_state": {"method": "r²SCAN+rVV10", "program": "dft", "energy_above_hull_meV_per_atom": 29, "magnetic_order": "none"}, "notes_on_the_results": {"notes": ["Electrons, whose edge lies at Γ: 1.38 mₑ in the ab plane and 360 along c, with a harmonic mean of 2.06. Their density-of-states mass, with all bands and valleys, is 6.03 mₑ. Two bands meet at the edge, to within 5 meV.", "Two bands meet at the valence top, to within 5 meV."]}, "run_times": {"this_property": ["r²SCAN+rVV10 single point with band energies, 2 runs (11 atoms, 36 k-points): 8 s (bands at 1 k-point) and 15 s (bands at 31 k-points) on 4 vCPUs (Intel Xeon).", "r²SCAN+rVV10 single point with band energies, 4 runs (11 atoms, 36 k-points): from 11 s (bands at 320 k-points) to 16 s (bands at 256 k-points) on 16 vCPUs, summing to 53 s.", "BoltzTraP2, band interpolation and Boltzmann transport (11 atoms, 8 bands, 458 irreducible k-points): 5 s on 4 vCPUs (Intel Xeon).", "Together these used 16 vCPU-minutes."]}}